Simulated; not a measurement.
{"formula": "Ti2GaN", "space_group": "P6_3/mmc", "property": "the thermal expansion, the Grüneisen parameter, and the volume and bulk modulus when warm", "method": {"name": "quasi-harmonic phonons, starting from the crystal as relaxed in r²SCAN", "program": "The DFT code; the learned potential PET-OMAD; the learned potential PET-MAD; the learned potential PET-OMat", "settings": {"functional": "r2SCAN", "axes": false}, "run_in": "r²SCAN", "by_quantity": ["bulk modulus: r²SCAN, Reuss's bound at 300 K", "Grüneisen parameter: r²SCAN, quasi-harmonic to first order, at 300 K", "heat capacity: r²SCAN, quasi-harmonic to first order, at constant pressure, with the electrons' part, if any, at 300 K", "linear thermal expansion: r²SCAN, quasi-harmonic to first order, at 300 K; a mean over directions", "mean linear thermal expansion: r²SCAN, quasi-harmonic to first order; a mean over directions"], "in_general": "Phonons at a few wavevectors are calculated with the crystal pulled and pushed, after relaxing it in the chosen functional. Grüneisen's relation gives the expansion, at the volume of 0 K. Further anharmonicity and magnetic disorder are left out. For 50 simple crystals at 300 K, PBEsol and r²SCAN were typically 5–10% off measurement, and one time in ten a quarter off (Adachi, 2009; Corruccini and Gniewek, 1961; others). The DFT code gives the forces and stresses. Our own scripts take the compliance and the phonons by finite differences, and sum over the modes. Learned potentials, on structures that they relaxed, usually guide the choice of wavevectors and swelling.", "caveats": ["Learned potentials only chose its wavevectors and screened its stability.", "This first-order formula was chosen here over the full quasi-harmonic one because it matched measured expansions better, and this crystal may have been among those compared."]}, "structure": {"cell": {"a": 2.998, "c": 13.253}, "sites": [["Ti", "4f", "1/3", "2/3", 0.5869], ["Ga", "2c", "1/3", "2/3", 0.25], ["N", "2a", 0, 0, 0]], "relaxed_in": "r²SCAN", "starting_structure": "a calculated one from the Materials Project"}, "values": {"mean_linear_thermal_expansion_at_300_K_by_r²SCAN_in_10⁻⁶/K": 8.0, "mean_linear_thermal_expansion_from_300_to_1000_K_by_r²SCAN_in_10⁻⁶/K": 9.3, "mean_Grüneisen_parameter_at_300_K_by_r²SCAN": 1.53, "thermal_pressure_coefficient_at_300_K_by_r²SCAN_in_MPa/K": 4.01, "Reuss_bulk_modulus_at_300_K_by_r²SCAN_in_GPa": "164.3 (and 171.0 at 0 K without vibrations)", "heat_capacity_at_constant_pressure_at_300_K_by_r²SCAN_in_J/(K·mol_of_atoms)": 20.8, "volume_at_300_K_with_vibrations_by_r²SCAN_in_Å³_per_atom": "13.03 (and 12.89 without them)", "mean_linear_thermal_expansion_at_300_K_in_the_full_quasi-harmonic_approximation_by_r²SCAN_in_10⁻⁶/K": 8.3, "share_of_the_positive_part_of_the_expansion_at_300_K_that_modes_with_a_negative_Grüneisen_parameter_cancel_by_r²SCAN_in_%": 0}, "notes_on_the_results": {"notes": ["Thermal expansion, quasi-harmonic to first order, in the DFT code with r²SCAN. The phonons are frozen waves at 4 special wavevectors, in supercells of up to 32 atoms, with the crystal pulled and pushed by up to 0.8%. The wavevectors were chosen by the learned potentials PET-OMAD and PET-MAD, which give 9.2 and 6.7 × 10⁻⁶/K for the mean coefficient, on structures that the potentials relaxed and DFT didn't. In our tests such a set typically missed a denser one's mean coefficient by 1%, and one time in ten by 4%.", "At 300 K the mean linear coefficient is 8.0 × 10⁻⁶/K. The mean coefficient is 3.7 at 100 K, 6.6 at 200 K, 8.7 at 400 K, 9.1 at 500 K, 9.5 at 700 K, 9.8 at 1000 K and 10.0 at 1300 K, and averages 9.3 from 300 to 1000 K. The modes and the stiffness are kept as at 0 K, so a real crystal's coefficient usually rises further when hot.", "At 300 K the coefficient is the mean Grüneisen parameter, 1.53, times the heat capacity, 2.63 J/(K cm³), over three times the bulk modulus, 167.0 GPa by Reuss's bound, all at the volume that zero-point motion gives at 0 K. The first two multiply to the thermal pressure coefficient, by which the pressure rises at fixed volume: 4.01 MPa/K. The full quasi-harmonic approximation, which lets the crystal soften as it swells and here, as a simplification, takes each frequency as a straight line in the strain, gives 8.3 × 10⁻⁶/K, which is no surer.", "The lowest third of the modes, at 145 cm⁻¹ on average and with 68% of their kinetic energy on Ga, have a Grüneisen parameter of 1.62, and add 3.3 × 10⁻⁶/K to the mean coefficient. For the middle third (274 cm⁻¹, 90% on Ti) those are 1.51 and 2.8, and for the highest (520 cm⁻¹, 69% on N) 1.39 and 1.8. In our test, a finer set of wavevectors typically moved such a parameter by under 0.1, but by up to 0.4, and a frequency by up to 6%. The electrons add 0.1 × 10⁻⁶/K to the mean coefficient. No mode at these wavevectors has a negative Grüneisen parameter.", "Zero-point motion changes the static crystal's volume by +0.62%, and warming to 300 K by a further +0.43%, which makes 13.03 Å³ per atom. That takes the bulk modulus from the static crystal's 171.0 GPa to 164.3. The heat capacity at 300 K is 20.5 J/(K·mol of atoms) at constant volume, and 20.8 at constant pressure. Of each, 0.3 is the electrons'.", "The calculated modes' frequencies follow, in cm⁻¹ at the volume of 0 K, with each one's Grüneisen parameter under an even pressure in brackets. At A, which stands for 6.2% of the zone: 4 × 57 (1.57), 2 × 89 (1.75), 4 × 123 (1.96), 4 × 220 (1.62), 2 × 235 (1.91), 2 × 365 (1.57), 2 × 536 (1.38), 4 × 594 (1.28). At q = (1/4, 0, 1/2), which stands for 37.5% of the zone: 2 × 95 (1.76), 2 × 113 (1.25), 2 × 159 (1.57), 2 × 185 (1.48), 2 × 217 (1.59), 2 × 248 (1.45), 2 × 253 (1.73), 2 × 282 (1.63), 2 × 350 (1.42), 2 × 535 (1.40), 2 × 585 (1.34), 2 × 598 (1.30). At L, which stands for 18.8% of the zone: 2 × 90 (2.11), 2 × 129 (1.65), 2 × 191 (1.59), 2 × 250 (1.77), 2 × 264 (1.03), 2 × 272 (1.78), 2 × 287 (1.46), 2 × 321 (1.20), 2 × 363 (1.48), 2 × 525 (1.41), 2 × 600 (1.31), 2 × 604 (1.43). At q = (1/4, 1/4, 1/2), which stands for 37.5% of the zone: 2 × 109 (1.44), 2 × 127 (1.90), 2 × 187 (1.59), 2 × 252 (1.88), 2 × 259 (1.18), 2 × 272 (1.79), 2 × 305 (1.18), 2 × 315 (1.36), 2 × 348 (1.43), 2 × 534 (1.42), 2 × 603 (1.30), 2 × 605 (1.41). Here q is in the reciprocal axes of the conventional cell.", "In DFT the crystal is stable at the wavevectors that were calculated, near the volume that zero-point motion gives it, and hasn't been tested elsewhere. The electrons are smeared by 0.25 eV, which can hide an instability that comes from states near the Fermi level. The crystal is stable throughout the zone in the learned potentials PET-OMAD, PET-MAD and PET-OMat, on structures that the potentials relaxed and DFT didn't. Left out are defects, melting and other changes of phase, and any anharmonicity beyond the modes' shift with strain."], "on_the_method": {"caveats": ["The wavevectors were chosen by the learned potentials PET-OMAD and PET-MAD, which give 9.2 and 6.7 × 10⁻⁶/K for the mean coefficient, on structures that the potentials relaxed and DFT didn't. In our tests such a set typically missed a denser one's mean coefficient by 1%, and one time in ten by 4%.", "For the middle third (274 cm⁻¹, 90% on Ti) those are 1.51 and 2.8, and for the highest (520 cm⁻¹, 69% on N) 1.39 and 1.8. In our test, a finer set of wavevectors typically moved such a parameter by under 0.1, but by up to 0.4, and a frequency by up to 6%."]}}, "run_times": {"this_calculation": ["The learned potential PET-OMAD, relaxation, and quasi-harmonic phonons in supercells (8-atom unit cell): 55 s on 4 vCPUs (Intel Xeon).", "The learned potential PET-MAD, relaxation, and quasi-harmonic phonons in supercells (8-atom unit cell): 58 s on 4 vCPUs (Intel Xeon).", "The learned potential PET-OMat, relaxation, and quasi-harmonic phonons in supercells (8-atom unit cell): 54 s on 4 vCPUs (Intel Xeon).", "r²SCAN single point, 10 runs (8 atoms, 1,156 k-points): 13 to 15 s each on 4 vCPUs (AMD EPYC), summing to 2.4 min.", "r²SCAN single point, 26 runs: from 14 s (16 atoms, 132 k-points) to 96 s (32 atoms, 72 k-points) on 16 vCPUs, summing to 18 min.", "Together these used 5.2 vCPU-hours."]}}